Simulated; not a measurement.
{"molecule": "NiCp", "what": "The cross section and rate for the ionisation of (cyclopentadienyl)nickel by electrons, with its polarisability, in the gas", "formula": "C5H5Ni", "ligands": {"Cp": "cyclopentadienyl"}, "about": "Each species is calculated as one molecule in vacuum, in its lowest form found. Molecules are chosen to fill series, and some have never been made.", "series": ["The ions of MCp, in the gas", "The ions of NiX, in the gas"], "method": {"structure": "The lowest form found of the neutral, a doublet, from starts that the learned potential OrbMol-v2 proposed. It was relaxed in ωB97X-D3(BJ), in PySCF.", "cross_section": "The binary-encounter-Bethe (BEB) model of Kim and Rudd (Phys. Rev. A 50, 3954), a formula with no fitted constant, on the binding and kinetic energies of Hartree–Fock orbitals from PySCF 2.15.1. Those are in def2-TZVP. The level with the largest share (71%) of the orbital that ωB97X-D3(BJ)'s ion lacks is moved to ωB97M-V's vertical ionisation energy, as is any that lies above that, and the others keep Hartree–Fock's energies, which are often too deep. The rates depend strongly on those levels, so they're rougher than the peak. It's the total over all the ions that a collision gives, but leaves out excitation followed by autoionisation. Orbitals of like energies are listed together. Atoms beyond Ne have that basis uncontracted, and SBKJC core potentials, after Huo and Kim (Chem. Phys. Lett. 319, 576). Ionisation from those cores is left out.", "on_G₀W₀'s_levels": "The same sum, on ωB97X-D3(BJ)'s orbitals in that basis, with their binding energies from PySCF's G₀W₀ (density-fitted, by analytic continuation), and with no level moved. Each estimates a band of the photoelectron spectrum, without spin–orbit coupling, though beyond about 20 eV a real band often breaks up into satellites. Levels that DFT puts deeper than 40 eV only keep DFT's energies, and are marked so. A level's make-up is Löwdin's, in the free atoms' orbitals. Each spin has levels of its own, which only roughly stand for the ion's multiplets.", "dipole_and_polarisability": "ωB97M-V without its VV10 term, in PySCF, with all electrons in x2c-TZVPPall and diffuse functions. The polarisability is the electronic part alone, from the dipole in small static fields."}, "checks_against_measurements": ["On 1 measured peak cross section of a transition metal's compound, BEB on Hartree–Fock's levels is off by 0.30 Å² (2.0%), but that is too few to judge. BEB on G₀W₀'s levels is off by 9.7%.", "The rates, and the cross sections away from the peak, aren't checked.", "On 23 measured first photoelectron bands of transition metals' compounds (mostly closed shells), G₀W₀ is off by a mean of 0.25 eV (2.6%) and at most 0.7 eV, which passes the limit of 5% that was set beforehand. Their deeper levels aren't checked.", "On 16 measured polarisabilities (of hydrides, halides, three metallocenes and OsO4), ωB97M-V is off by a mean of 0.31 Å³ (3.6%), which passes the limit of 6% that was set beforehand, as do its trends. It had no case like this one, so this counts as unchecked."], "vertical_ionisation_energy_eV": {"ωB97M-V": 6.87, "PBE0-D3(BJ)": 6.71, "r²SCAN-D4": 6.56, "B2GP-PLYP-D3(BJ)": 7.35, "CCSD(T)": 6.89}, "Hartree–Fock_orbitals_[binding_eV,kinetic_eV,electrons]": [[7.4, 60.0, 1, "moved to the ionisation energy"], [7.6, 48.9, 1], [7.7, 40.2, 1], [8.5, 30.8, 1], [10.7, 211.4, 1], [11.3, 214.4, 1], [11.7, 177.9, 1], [12.3, 213.6, 1], [12.7, 209.3, 2], [12.9, 177.8, 1], [13.3, 178.3, 1], [13.8, 39.5, 2], [13.8, 52.9, 2], [13.9, 85.5, 1], [14.2, 38.8, 1], [14.2, 64.7, 1], [14.4, 34.4, 1], [14.8, 46.1, 1], [15.0, 65.9, 1], [15.9, 173.1, 1], [18.8, 30.1, 2], [19.6, 36.3, 4], [25.6, 41.7, 4], [31.3, 38.2, 2], [82.9, 124.7, 3], [85.0, 125.3, 1], [87.2, 125.8, 2], [128.9, 65.7, 1], [131.9, 66.1, 1], [305.0, 435.9, 10]], "BEB_cross_section_Å²": {"8 eV": 0.182, "10 eV": 0.957, "12 eV": 1.74, "15 eV": 3.05, "20 eV": 5.66, "30 eV": 9.66, "50 eV": 13.2, "70 eV": 14.2, "100 eV": 14.1, "200 eV": 11.8, "500 eV": 7.42, "1000 eV": 4.65}, "its_peak": {"eV": 81, "Å²": 14.3}, "BEB_rate_coefficient_for_Maxwellian_electrons_m³_per_s": {"kT = 2 eV": {"value": 1e-15, "with_the_methods'_highest_and_lowest_ionisation_energies": [9.2e-16, 1.1e-15]}, "kT = 3 eV": {"value": 5.2e-15, "with_the_methods'_highest_and_lowest_ionisation_energies": [4.9e-15, 5.5e-15]}, "kT = 5 eV": {"value": 2.5e-14, "with_the_methods'_highest_and_lowest_ionisation_energies": [2.4e-14, 2.5e-14]}, "kT = 10 eV": {"value": 1.1e-13, "with_the_methods'_highest_and_lowest_ionisation_energies": [1e-13, 1.1e-13]}}, "on_G₀W₀'s_levels": {"G₀W₀_levels_[binding_eV,kinetic_eV,electrons,make-up]": [[6.7, 119.3, 1, "57% C 2p, 40% Ni 3d"], [7.2, 99.0, 1, "68% C 2p, 29% Ni 3d"], [7.6, 68.2, 1, "83% C 2p"], [7.6, 213.8, 1, "95% Ni 3d"], [8.2, 146.9, 1, "61% Ni 3d, 38% C 2p"], [8.4, 114.8, 1, "53% C 2p, 45% Ni 3d"], [8.5, 221.5, 1, "96% Ni 3d"], [8.8, 222.7, 1, "96% Ni 3d"], [9.0, 221.3, 1, "95% Ni 3d"], [9.3, 129.5, 1, "53% Ni 3d, 44% C 2p"], [9.5, 221.0, 1, "94% Ni 3d"], [9.7, 156.0, 1, "64% Ni 3d, 33% C 2p"], [10.7, 173.8, 1, "68% Ni 3d, 26% C 2p"], [12.7, 38.1, 4, "78% C 2p"], [13.0, 27.3, 2, "89% C 2p"], [13.4, 36.2, 1, "69% C 2p, 26% H 1s"], [13.4, 60.4, 1, "59% C 2p, 23% H 1s"], [13.5, 41.5, 2, "67% C 2p, 26% H 1s"], [17.2, 28.4, 2, "55% C 2p, 30% H 1s"], [17.6, 36.9, 4, "48% C 2p, 25% C 2s"], [22.1, 42.4, 4, "55% C 2s, 29% C 2p"], [26.5, 38.8, 2, "63% C 2s, 25% C 2p"], [71.9, 124.7, 4, "100% Ni 3p", "DFT's"], [73.8, 125.4, 2, "100% Ni 3p", "DFT's"], [113.4, 65.8, 2, "99% Ni 3s", "DFT's"], [279.2, 435.4, 10, "99% C 1s", "DFT's"]], "BEB_cross_section_Å²": {"8 eV": 0.16, "10 eV": 0.84, "12 eV": 1.67, "15 eV": 3.4, "20 eV": 6.53, "30 eV": 11.2, "50 eV": 15.3, "70 eV": 16.4, "100 eV": 16.4, "200 eV": 13.9, "500 eV": 8.81, "1000 eV": 5.54}, "its_peak": {"eV": 84, "Å²": 16.6}, "BEB_rate_coefficient_for_Maxwellian_electrons_m³_per_s": {"kT = 2 eV": 9.8e-16, "kT = 3 eV": 5.4e-15, "kT = 5 eV": 2.7e-14, "kT = 10 eV": 1.2e-13}, "agreement": "Its first level, at 6.74 eV, is 1% below ωB97M-V's vertical ionisation energy without its spin–orbit shift. Its peak is 16% above that on Hartree–Fock's levels, and its rate at kT = 3 eV is 4% above theirs."}, "in_ωB97M-V": {"dipole_moment_D": 2.42, "mean_polarisability_Å³": 11.5}, "atoms_in_ωB97X-D3(BJ)_Å": "Ni 0.000 0.000 0.000; C 2.014 0.590 -0.498; C 1.868 -0.803 -0.714; C 1.515 -1.407 0.535; C 1.476 -0.391 1.531; C 1.747 0.848 0.884; H 2.298 1.326 -1.236; H 2.022 -1.325 -1.648; H 1.362 -2.464 0.702; H 1.286 -0.534 2.584; H 1.802 1.815 1.365", "run_times": ["ωB97X-D3(BJ) relaxations of a neutral species, with its vibrations, and its single points in four functionals and with spin–orbit coupling, and its ions at that structure, its Hartree–Fock orbitals and its dipole in small fields, in PySCF (11 atoms): 1,673 s on 8 vCPUs (AMD EPYC).", "ωB97X-D3(BJ) single points of a neutral and its cation, with the neutral's Hartree–Fock orbitals and G0W0 levels, in PySCF (11 atoms): 234 s on 4 vCPUs (Intel Xeon)."]}